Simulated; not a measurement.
{"formula": "LiBiSnCl6", "space_group": "P-31c", "property": "electric field gradients and quadrupole couplings", "method": {"name": "r²SCAN+rVV10", "program": "dft", "known_error": "In our tests on 74 crystals, 83 quadrupole couplings of various elements lay typically 10% from the measured ones, and within 25% four times in five, though small ones can be far off."}, "notes": ["The gradients are for atoms at rest. Vzz is the tensor's principal value of largest size. A coupling is the size of eQVzz/h, for the isotope's tabulated quadrupole moment Q (Stone, IAEA, INDC(NDS)-0833, 2021, and for Bi arXiv:2503.19488). The gradients are calculated with harder PAW data than usual, which can change the gradients at elements other than Bi by about a tenth.", "Spin–orbit coupling is left out, which can move the gradients at and beside Bi and Sn. In our tests it moved some heavy elements' by next to nothing, and Bi's in Bi₂Se₃ by over half.", "The remaining notes are on the crystal's structure and ground state.", "Without spin–orbit coupling, the gap in r²SCAN+rVV10 of a compound of Pb, Bi or Po can be far wider than the real one, as it is in PbTe and Bi₂Te₃.", "With spin–orbit coupling a gap in r²SCAN+rVV10 is usually too narrow, so it needn't be nearer the real one than the gap without."], "structure": {"cell": {"a": 6.694, "c": 12.317}, "sites": [["Li", "2c", "1/3", "2/3", 0.25], ["Bi", "2d", "2/3", "1/3", 0.25], ["Sn", "2b", 0, 0, 0], ["Cl", "12i", 0.0176, 0.3603, 0.1284]], "relaxed_in": "r²SCAN+rVV10", "starting_structure": "a calculated one from the Alexandria database"}, "values": {"sites": {"Li": {"Vzz_1e21_V_per_m2": -0.013, "asymmetry": 0.0, "isotope": "7Li", "quadrupole_coupling_size_MHz": 0.012, "highest_NQR_line_MHz": 0.006}, "Bi": {"Vzz_1e21_V_per_m2": 3.99, "asymmetry": 0.0, "Vzz_axis": "along c", "isotope": "209Bi", "quadrupole_coupling_size_MHz": 40.7, "highest_NQR_line_MHz": 6.79}, "Sn": {"Vzz_1e21_V_per_m2": 0.139, "asymmetry": 0.0}, "Cl": {"Vzz_1e21_V_per_m2": 9.89, "asymmetry": 0.76, "isotope": "35Cl", "quadrupole_coupling_size_MHz": 19.5, "highest_NQR_line_MHz": 10.7}}}, "ground_state": {"method": "r²SCAN+rVV10", "program": "dft", "energy_above_hull_meV_per_atom": 27, "magnetic_order": "none"}, "notes_on_the_results": {"notes": ["By Löwdin's projections, Bi's p orbital along the axis of Vzz holds 0.59 electrons, and the two across it 0.61 each on average. These counts move charge from anions to cations, so they compare only between sites with like neighbours, and to about 0.03 electron. In our tests an imbalance of under 0.2 electron followed the gradient poorly."]}, "run_times": {"this_property": ["r²SCAN+rVV10 single point with electric field gradients (18 atoms, 108 k-points, 800 eV cutoff): 27 s on 16 vCPUs (Intel Xeon).", "r²SCAN+rVV10 single point (18 atoms, 108 k-points): 6 s on 16 vCPUs (AMD EPYC).", "Together these used 8.8 vCPU-minutes."]}}